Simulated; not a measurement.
{"formula": "VCoSi", "space_group": "Pnma", "property": "electric field gradients and quadrupole couplings", "method": {"name": "r²SCAN", "program": "dft", "known_error": "In our tests on 74 crystals, none a known magnet or with a U, 83 quadrupole couplings lay typically 10% from the measured ones, but small ones can be far off, and in four salts with nearly degenerate d orbitals Fe's Mössbauer splittings were mostly 1.6 to 3 times too large."}, "notes": ["The gradients are for atoms at rest. Vzz is the tensor's principal value of largest size. A coupling is the size of eQVzz/h, for the isotope's tabulated quadrupole moment Q (Stone, IAEA, INDC(NDS)-0833, 2021).", "The gradients are those of the magnetic state, whose order, uneven filling of the orbitals or slight distortion can give a site a gradient or an asymmetry that the structure's symmetry forbids. Where it makes a site's atoms differ, the largest is given. An NQR line leaves out the hyperfine field of that order, which would split it.", "The remaining notes are on the crystal's structure and ground state.", "r²SCAN can choose the wrong magnetic order, or give one to a crystal that really has none."], "caution": "Some of these results are doubtful; see the notes after them.", "values": {"sites": {"V": {"Vzz_1e21_V_per_m2": -3.05, "asymmetry": 0.1, "Vzz_axis": "towards a neighbouring Co", "isotope": "51V", "quadrupole_coupling_size_MHz": 3.83, "highest_NQR_line_MHz": 0.82}, "Co": {"Vzz_1e21_V_per_m2": 1.6, "asymmetry": 0.83, "isotope": "59Co", "quadrupole_coupling_size_MHz": 16.3, "highest_NQR_line_MHz": 3.22}, "Si": {"Vzz_1e21_V_per_m2": 1.15, "asymmetry": 0.63}}}, "structure": {"cell": {"a": 5.911, "b": 3.584, "c": 6.75}, "sites": [["V", "4c", 0.022, 0.25, 0.184], ["Co", "4c", 0.143, 0.25, 0.5623], ["Si", "4c", 0.2673, 0.25, 0.8811]], "relaxed_in": "r²SCAN", "starting_structure": "a measured one from the Crystallography Open Database"}, "ground_state": {"method": "r²SCAN", "program": "dft", "energy_above_hull_meV_per_atom": 0, "magnetic_order": "antiferromagnetic"}, "notes_on_the_results": {"notes": ["Among the atoms of V, Vzz lies along 2 different directions.", "By Löwdin's projections, V's d orbitals hold 3.98 electrons, and dxy + dx²−y² − (dxz + dyz)/2 − dz² is −0.13, with z along the axis of Vzz. These counts move charge from anions to cations, so they compare only between sites with like neighbours, and to about 0.03 electron. A positive imbalance makes Vzz more positive, but uneven p orbitals, which aren't counted, often outweigh it.", "Where the asymmetry is near 1, Vzz's sign and axis say little.", "The remaining notes are on the crystal's structure and ground state.", "Calculated moments can open a gap as narrow as this crystal's in one that is really a metal, as r²SCAN's do in TaSe₂, though a real gap may also be wider."]}, "run_times": {"this_property": ["r²SCAN single point with electric field gradients (12 atoms, 280 k-points, spin-polarised): 4.4 min on 4 vCPUs (Intel Xeon).", "r²SCAN single point (12 atoms, 280 k-points, spin-polarised): 4.0 min on 4 vCPUs (Intel Xeon).", "Together these used 34 vCPU-minutes."]}}